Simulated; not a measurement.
{"formula": "Na3Mn4Te6", "space_group": "C2/m", "property": "magnetic ground state among collinear orders", "method": {"name": "r²SCAN+rVV10", "program": "dft", "known_error": "On metals of V to Ni other than oxides and halides in our tests, it told rightly whether a magnet has a net moment or is an antiferromagnet in 82 of 96, made strong magnets' net moments 14% too large on average, and gave moments to 13 of 22 that have no magnetic order. Its competing phases and elements may have used one too. Put on one zero, their energies agreed within 0.13 meV per atom in nine of ten, but about one magnetic run in fifty ended in another state."}, "notes": ["The moments are spins alone, and a site's is that within a sphere whose radius is about 0.4 of its atom's shortest bond.", "A label such as Te1 counts that element's sites, in the structure's order.", "The values with spin–orbit coupling rest on a further run, with no atom moved and the spins started along c. All the others leave it out.", "r²SCAN+rVV10 can give a metal moments that are too large, or that the real one lacks, and can choose the wrong order."], "caution": "Some of these results are doubtful; see the notes after them.", "structure": {"cell": {"a": 7.524, "b": 13.244, "c": 7.649, "beta": 90.79}, "sites": [["Na", "2a", 0, 0, 0], ["Na", "4g", 0, 0.3411, 0], ["Mn", "8j", 0.1774, 0.1614, 0.3832], ["Te", "4i", 0.3406, 0, 0.2574], ["Te", "8j", 0.1645, 0.1673, 0.7363]], "relaxed_in": "r²SCAN+rVV10", "starting_structure": "a calculated one from the Materials Project"}, "values": {"magnetic_order": "antiferromagnetic", "kind_of_order_is_decided_in_this_method": true, "net_moment_μB_per_formula_unit": 0.0, "site_moments_μB": {"Mn": [4.2, -4.2], "Te1": [0.04, -0.04], "Te2": [0.03, -0.03]}, "with_spin_orbit": {"sizes_of_spin_moments_μB": {"Mn": 4.2}}, "without_it_on_the_same_k_points": {"sizes_of_spin_moments_μB": {"Mn": 4.2}}, "list_of_orders": [{"order": "spins opposed in all of the Mn–Mn pairs at 3.26 Å, all at 3.39 Å, none at 4.27 Å and none at 6.20 Å", "energy_meV_per_magnetic_atom": -91}, {"order": "the ground state's order (spins opposed in all of the Mn–Mn pairs at 3.26 Å, all at 3.39 Å, none at 4.27 Å and all at 6.20 Å)", "energy_meV_per_magnetic_atom": -91}, {"order": "spins opposed in all of the Mn–Mn pairs at 3.26 Å, all at 3.39 Å, all at 4.27 Å and all at 6.20 Å", "energy_meV_per_magnetic_atom": -60}, {"order": "spins opposed in all of the Mn–Mn pairs at 3.26 Å, all at 3.39 Å, all at 4.27 Å and none at 6.20 Å", "energy_meV_per_magnetic_atom": -59}, {"order": "parallel spins", "energy_meV_per_magnetic_atom": 0}]}, "ground_state": {"method": "r²SCAN+rVV10", "program": "dft", "energy_above_hull_meV_per_atom": 44}, "notes_on_the_results": {"notes": ["By their coarse meshes of k-points, the list's energies can be several meV off.", "Spins are opposed in all of the Mn–Mn pairs at 3.14 Å and in all at 3.23 Å. The spins form alternating (001) layers, 1.8 to 5.9 Å apart.", "This is the lowest state found from 17 collinear starts. The list's distances and energies, per Mn, are from rougher runs with fewer k-points, on the structure relaxed from parallel spins. With the two compared states relaxed and with the full k-points, this state lies 111 meV per Mn below parallel spins. The order that is lowest in the list ends 0.4 meV per Mn above this one. The list leaves out further states, from −52 up."]}}